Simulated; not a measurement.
{"property": "binding energies and charge levels of a defect pair", "host": "wurtzite GaN", "formula": "GaN", "space_group": "P6_3mc", "defect": "P on a site of N next to a vacancy of N", "symbol": "P_N–v_N", "method": "The defects' values and the gaps are calculated by DFT, and not measured. The main ones are the hybrid HSE06's, with r²SCAN's beside them where those were obtained. The program is the DFT code, a plane-wave PAW code, at 420 eV, with one mean-value k-point in each supercell. In every functional the cell is held at r²SCAN's lattice, and the host's sites and the distances between them are r²SCAN's. At each charge r²SCAN relaxed many starts in the small cell (sites, bonds made or broken, spins and random moves), and the best of those in the main cell. HSE06 then relaxed the best few at the charges that might be stable, with further starts where a carrier might settle on one atom. Charged cells have Kumagai and Oba's correction (Phys. Rev. B 89, 195205), by our own code, with the static permittivity. Band edges are the perfect crystal's in the same functional, a hybrid's from a coarse mesh plus r²SCAN's change to a fine one, and they aren't shifted to the measured gap. As a check of the size, r²SCAN's lowest structures were relaxed again in the large cell. There is no spin–orbit coupling, dispersion term or vibrational energy. Each run's spin is collinear and fixed. Open shells with no net spin were tried only on dangling bonds in a covalent crystal, or where some moments had turned over by themselves. Holes on separate anions were mostly tried only with parallel spins, so their net spin is undecided.", "known_error": "Against 60 measured levels of pairs, most of them in Si and none a deep one in an oxide, this method's HSE06 missed by 0.09 eV on average and by at most 0.42, so close levels or spins may be in the wrong order, and 14 of the 60 came out metastable or at or beyond a band's edge. Against 18 measured binding energies HSE06 missed by 0.21 eV on average and by at most 0.74, nearly always binding too strongly. Other functionals' values weren't checked against measurements. Levels in wide-gap oxides and nitrides are probably less sure, since they move with the share of exact exchange. The large cell moved about 95% of r²SCAN's levels and bindings by 0.09 eV or less, though it tends to move a layered host's further. Searching 61 defects again, with three times the random moves, found a lower state in HSE06 for 5 of them, by 0.2 to 0.5 eV, and at 7 of 183 stable charges.", "definitions": "The two parts are nearest neighbours of their kinds of site, and an interstitial lies beside its partner or on an atom beside it. A binding energy is the separate parts' energy less the pair's, so it's positive where they attract. At a fixed charge the parts share it in the cheapest way that their counted states allow, which may leave a hole (h⁺) or an electron (e⁻) to the crystal. At a given Fermi level each has its own stable charge, and electrons come and go at that level. A neutral defect is the lowest of its neutral state and its charged ones with their carriers given to the crystal, at the band's edge or self-trapped. Each charge has the lowest sites, shape and spin that were found for it, so a level may join states on unlike sites. Levels are thermodynamic. Stable charges, structures and unlabelled values are HSE06's. A level at or just beyond an edge is of a localised state, and may lie inside the real gap, above all where HSE06's is too narrow. Another functional's values are for the same charges, from its own valence band, and may lie outside its own gap. They're left out where no such state was obtained in it, or its lowest isn't counted. A state isn't counted if a carrier has over 30% of its weight spread on the far half of the atoms, so shallow, hydrogen-like levels are missing, and such a donor or acceptor shows as charged across the gap. Nor is one in which the host breaks down at an extreme charge, by joining its anions with more holes than the parts bring or by further atoms leaving their sites, though most that have a milder charge's shape do count, as do most pairs with v_O at +2. Such states weren't searched in full. A state's energy is its cell's less the perfect cell's, with its electrons exchanged at the valence band's top and no reservoir for its atoms. Its nearest atoms are in Å from its middle. An atom's moment is the spin in its share of the cell, which can be a neighbour's dangling bond's. A small v is a vacancy.", "notes_with_values_in_HSE06_unless_they_name_another_method": [], "band_gap_eV": {"HSE06": 3.2, "r2SCAN": 2.35}, "binding_energies": {"at_fixed_charge": [{"reaction": "P_N(0) + v_N(+3) → P_N–v_N(+3)", "binding_eV": {"HSE06": 0.29, "r2SCAN": 0.31, "r2SCAN_in_the_large_cell": 0.34}}, {"reaction": "P_N(0) + v_N(+1) → P_N–v_N(+1)", "binding_eV": {"HSE06": 0.3, "r2SCAN": 0.3, "r2SCAN_in_the_large_cell": 0.29}}, {"reaction": "P_N(0) + v_N(0) → P_N–v_N(0)", "binding_eV": {"HSE06": 0.68, "r2SCAN": 0.66, "r2SCAN_in_the_large_cell": 0.66}}, {"reaction": "P_N(0) + v_N(-1) → P_N–v_N(-1)", "binding_eV": {"HSE06": 1.03, "r2SCAN": 1.0, "r2SCAN_in_the_large_cell": 0.99}}], "by_fermi_level_in_HSE06": [{"fermi_level": "the valence band's top", "reaction": "P_N(+1) + v_N(+3) + e⁻ → P_N–v_N(+3)", "binding_eV": {"HSE06": 0.13}}, {"fermi_level": "mid-gap", "reaction": "P_N(0) + v_N(+1) → P_N–v_N(+1)", "binding_eV": {"HSE06": 0.3}}, {"fermi_level": "the conduction band's bottom", "reaction": "P_N(0) + v_N(0) + e⁻ → P_N–v_N(-1)", "binding_eV": {"HSE06": 1.04}}], "between_neutral_defects_in_HSE06": {"binding_eV": {"HSE06": 0.68}, "with_their_carriers_in_the_crystal": []}, "further_apart_in_r2SCAN": {"charge": 3, "about": "Some pairings beyond nearest neighbours, on the nearest pair's kinds of site, each relaxed once at its spin, with no search. A negative energy means that it's bound more strongly.", "pairings": [{"sites_apart_Å": 4.5, "energy_above_the_nearest_pair_eV": {"r2SCAN": 0.29}}, {"sites_apart_Å": 4.5, "energy_above_the_nearest_pair_eV": {"r2SCAN": 0.35}}, {"sites_apart_Å": 4.5, "energy_above_the_nearest_pair_eV": {"r2SCAN": 0.36}}, {"sites_apart_Å": 4.5, "energy_above_the_nearest_pair_eV": {"r2SCAN": 0.37}}]}}, "stable_charges_in_HSE06": [3, 1, 0, -1], "charge_transition_levels": [{"transition": "(+3/+1)", "above_valence_band_eV": {"HSE06": 0.42, "r2SCAN": -0.13, "r2SCAN_in_the_large_cell": -0.1}, "below_conduction_band_in_HSE06_eV": 2.77}, {"transition": "(+1/0)", "above_valence_band_eV": {"HSE06": 2.71, "r2SCAN": 2.05, "r2SCAN_in_the_large_cell": 2.06}, "below_conduction_band_in_HSE06_eV": 0.49}, {"transition": "(0/-1)", "above_valence_band_eV": {"HSE06": 2.84, "r2SCAN": 2.28, "r2SCAN_in_the_large_cell": 2.27}, "below_conduction_band_in_HSE06_eV": 0.36}], "levels_of_metastable_charges_between": [{"transition": "(+3/+2)", "above_valence_band_eV": {"HSE06": 0.47, "r2SCAN": -0.12}, "below_conduction_band_in_HSE06_eV": 2.73}, {"transition": "(+2/+1)", "above_valence_band_eV": {"HSE06": 0.38, "r2SCAN": -0.14}, "below_conduction_band_in_HSE06_eV": 2.82}], "parts_alone": {"P_N": {"stable_charges_in_HSE06": [1, 0], "charge_transition_levels": [{"transition": "(+1/0)", "above_valence_band_eV": {"HSE06": 0.16, "r2SCAN": -0.08, "r2SCAN_in_the_large_cell": -0.07}, "below_conduction_band_in_HSE06_eV": 3.04}]}, "v_N": {"stable_charges_in_HSE06": [3, 1, 0], "charge_transition_levels": [{"transition": "(+3/+1)", "above_valence_band_eV": {"HSE06": 0.43, "r2SCAN": -0.14, "r2SCAN_in_the_large_cell": -0.13}, "below_conduction_band_in_HSE06_eV": 2.77}, {"transition": "(+1/0)", "above_valence_band_eV": {"HSE06": 3.09, "r2SCAN": 2.42, "r2SCAN_in_the_large_cell": 2.42}, "below_conduction_band_in_HSE06_eV": 0.11}], "levels_of_metastable_charges_between": [{"transition": "(+3/+2)", "above_valence_band_eV": {"HSE06": 0.47, "r2SCAN": -0.13, "r2SCAN_in_the_large_cell": -0.11}, "below_conduction_band_in_HSE06_eV": 2.73}, {"transition": "(+2/+1)", "above_valence_band_eV": {"HSE06": 0.38, "r2SCAN": -0.15, "r2SCAN_in_the_large_cell": -0.14}, "below_conduction_band_in_HSE06_eV": 2.81}], "levels_at_or_just_beyond_an_edge_in_HSE06": [{"transition": "(0/-1)", "above_valence_band_eV": {"HSE06": 3.19, "r2SCAN": 2.61, "r2SCAN_in_the_large_cell": 2.61}, "below_conduction_band_in_HSE06_eV": 0.01}]}}, "states": [{"method": "HSE06", "charge": 5, "stable_for_fermi_levels_eV": null, "net_spin_μB": 0, "structure": "One P lies between the sites, with 1 N at 1.78 Å and 5 Ga at 2.22 to 2.64 Å. A 4-fold site of N is empty, 1.75 Å from the P. A 4-fold site of N is empty, 1.74 Å from the P. The two empty sites are 3.18 Å apart. Of the host's other atoms, these have drawn apart: N–Ga from 1.95 to 2.72 Å.", "energy_eV": {"HSE06": 14.869}, "of_which_Kumagai_Oba_correction_eV": 3.878}, {"method": "HSE06", "charge": 4, "stable_for_fermi_levels_eV": null, "net_spin_μB": 1, "structure": "One P lies on a 4-fold site of N, with 4 Ga at 2.20 to 2.34 Å. A 4-fold site of N is empty, 2.97 Å from the P. Its largest moments, in μB, are 0.39 on P.", "energy_eV": {"HSE06": 14.555}, "of_which_Kumagai_Oba_correction_eV": 2.489}, {"method": "HSE06", "charge": 3, "stable_for_fermi_levels_eV": [0.0, 0.42], "net_spin_μB": 0, "structure": "One P lies on a 4-fold site of N, with 4 Ga at 2.18 to 2.26 Å. A 4-fold site of N is empty, 3.02 Å from the P.", "energy_eV": {"HSE06": 13.772}, "of_which_Kumagai_Oba_correction_eV": 1.471, "nearest_atoms": ["P -0.74 -0.43 1.24", "Ga -1.20 -0.69 -0.88", "Ga 1.02 0.58 2.09", "Ga -0.84 -2.54 2.05", "Ga -2.62 0.54 2.05", "Ga 0.76 2.66 -0.44", "Ga 2.69 -0.68 -0.45", "Ga 0.74 0.43 -3.70"], "next_state_found": {"method": "HSE06", "higher_by_eV": {"HSE06": 0.11}, "net_spin_μB": 0, "structure": "One P lies on a 4-fold site of N, with 4 Ga at 2.16 to 2.32 Å. A 4-fold site of N is empty, 3.04 Å from the P."}}, {"method": "HSE06", "charge": 2, "stable_for_fermi_levels_eV": null, "net_spin_μB": 1, "structure": "One P lies on a 4-fold site of N, with 4 Ga at 2.19 to 2.27 Å. A 4-fold site of N is empty, 3.05 Å from the P. Its largest moments, in μB, are 0.20 on Ga, 0.19 on Ga and 0.10 on Ga.", "energy_eV": {"HSE06": 14.244}, "of_which_Kumagai_Oba_correction_eV": 0.649}, {"method": "HSE06", "charge": 1, "stable_for_fermi_levels_eV": [0.42, 2.71], "net_spin_μB": 0, "structure": "One P lies on a 4-fold site of N, with 4 Ga at 2.21 to 2.24 Å. A 4-fold site of N is empty, 3.06 Å from the P.", "energy_eV": {"HSE06": 14.62}, "of_which_Kumagai_Oba_correction_eV": 0.172, "nearest_atoms": ["P -1.53 0.00 -0.01", "Ga 0.31 1.01 0.72", "Ga 3.10 0.93 0.66", "Ga 1.52 -1.97 0.71", "Ga 1.52 0.02 -2.13", "Ga -1.66 -2.07 0.74", "Ga -1.66 -0.01 -2.22", "Ga -3.39 1.02 0.73"]}, {"method": "HSE06", "charge": 0, "stable_for_fermi_levels_eV": [2.71, 2.84], "net_spin_μB": 1, "structure": "One P lies on a 4-fold site of N, with 4 Ga at 2.21 to 2.26 Å. A 4-fold site of N is empty, 3.00 Å from the P. Of the host's other atoms, these have drawn together: Ga–Ga from 3.18 to 2.65 Å. Its largest moments, in μB, are 0.17 on Ga, 0.16 on Ga, 0.14 on Ga and 0.11 on Ga.", "energy_eV": {"HSE06": 17.326}, "of_which_Kumagai_Oba_correction_eV": 0, "nearest_atoms": ["P 0.00 0.88 1.21", "Ga 0.00 0.86 -1.05", "Ga -1.48 -1.86 -0.52", "Ga 1.48 -1.87 -0.52", "Ga 0.00 -0.77 -3.14", "Ga 0.00 -1.13 2.13", "Ga 1.76 1.96 2.06", "Ga -1.76 1.96 2.07"], "next_state_found": {"method": "HSE06", "higher_by_eV": {"HSE06": 0.18}, "net_spin_μB": 1, "structure": "One P lies on a 4-fold site of N, with 4 Ga at 2.21 to 2.25 Å. A 4-fold site of N is empty, 3.02 Å from the P. Its largest moments, in μB, are 0.28 on Ga and 0.15 on Ga."}}, {"method": "HSE06", "charge": -1, "stable_for_fermi_levels_eV": [2.84, 3.2], "net_spin_μB": 0, "structure": "One P lies on a 4-fold site of N, with 4 Ga at 2.22 to 2.30 Å. A 4-fold site of N is empty, 2.94 Å from the P. Of the host's other atoms, these have drawn together: Ga–Ga from 3.18 to 2.50 Å and Ga–Ga from 3.18 to 2.65 Å.", "energy_eV": {"HSE06": 20.161}, "of_which_Kumagai_Oba_correction_eV": 0.141, "nearest_atoms": ["P 0.00 0.87 1.18", "Ga 0.00 0.86 -1.11", "Ga -1.33 -1.88 -0.46", "Ga 1.33 -1.89 -0.46", "Ga 0.00 -0.68 -3.09", "Ga 0.00 -1.12 2.16", "Ga 1.74 1.96 2.07", "Ga -1.74 1.96 2.08"], "next_state_found": {"method": "HSE06", "higher_by_eV": {"HSE06": 0.03}, "net_spin_μB": 0, "structure": "One P lies on a 4-fold site of N, with 4 Ga at 2.22 to 2.29 Å. A 4-fold site of N is empty, 2.94 Å from the P. Of the host's other atoms, these have drawn together: Ga–Ga from 3.18 to 2.50 Å."}}], "search": {"charges_tried": [-3, -2, -1, 0, 1, 2, 3, 4, 5], "r2SCAN_relaxations_in_the_small_cell": 464, "r2SCAN_relaxations_in_the_main_cell": 50, "HSE06_relaxations": 21}, "host_crystal": {"lattice": "relaxed in r²SCAN", "primitive_cell_Å": ["3.1830 0.0000 0.0000", "-1.5915 2.7566 0.0000", "0.0000 0.0000 5.1833"], "atoms_Å": ["Ga 0.0000 1.8377 0.0001", "Ga 1.5915 0.9189 2.5917", "N 0.0000 1.8377 1.9530", "N 1.5915 0.9189 4.5447"], "static_permittivity_in_r2SCAN_xx_yy_zz": [9.6, 9.6, 10.6], "supercells": {"small": {"atoms": 72, "nearest_image_Å": 9.9}, "main": {"atoms": 156, "nearest_image_Å": 12.6, "matrix": [[3, -1, 1], [-2, -3, 2], [1, -2, -2]], "k_point": [0.23, 0.27, 0.25]}, "large": {"atoms": 312, "nearest_image_Å": 16.4}}}, "run_times": ["search of many r²SCAN relaxations, four at a time, in the small cell, 13 runs (71 to 72 atoms): 666 to 2,920 s each on 16 vCPUs (AMD EPYC, Intel Xeon).", "r²SCAN relaxation, in the main cell, 55 runs: 49 to 369 s each on 8 vCPUs (AMD EPYC, Intel Xeon).", "HSE06 band edges, in the primitive cell (4 atoms): 11 s on 32 vCPUs (AMD EPYC).", "r²SCAN band edges, in the primitive cell, 2 runs (4 atoms): 6 to 9 s each on 32 vCPUs (AMD EPYC).", "HSE06 relaxation, in the main cell, 22 runs: 6 to 14 s each on one H100.", "r²SCAN relaxation, in the large cell: 58 s on 32 vCPUs (AMD EPYC).", "r²SCAN relaxation, in the large cell, 4 runs: 6 to 9 s each on one H100."]}